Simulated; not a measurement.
{"formula": "PdPt3Zn4", "space_group": "I4/mmm", "property": "electric field gradients and quadrupole couplings", "method": {"name": "r²SCAN", "program": "our DFT code", "known_error": "These runs use's own PAW data, which differ from the ground state's."}, "notes": ["The gradients are for atoms at rest. Vzz is the tensor's principal value of largest size. A coupling is the size of eQVzz/h, for the isotope's tabulated quadrupole moment Q (Stone, IAEA, INDC(NDS)-0833, 2021). A site's number counts its element's sites in the structure's order.", "Spin–orbit coupling is left out, which can move the gradients at and beside Pt. In our tests it moved some heavy elements' by next to nothing, and Bi's in Bi₂Se₃ by over half."], "caution": "Some of these results are doubtful; see the notes after them.", "values": {"sites": {"Pd": {"Vzz_1e21_V_per_m2": 7.03, "asymmetry": 0.0, "isotope": "105Pd", "quadrupole_coupling_size_MHz": 112, "highest_NQR_line_MHz": 33.6}, "Pt1": {"Vzz_1e21_V_per_m2": 17.3, "asymmetry": 0.0, "Vzz_axis": "along c"}, "Pt2": {"Vzz_1e21_V_per_m2": 17.4, "asymmetry": 0.0, "Vzz_axis": "along c"}, "Zn": {"Vzz_1e21_V_per_m2": -2.15, "asymmetry": 0.49, "isotope": "67Zn", "quadrupole_coupling_size_MHz": 6.34, "highest_NQR_line_MHz": 1.82}}}, "structure": {"cell": {"a": 4.05, "c": 13.739}, "sites": [["Pd", "2a", 0, 0, 0], ["Pt", "2b", 0, 0, 0.5], ["Pt", "4e", 0, 0, 0.2494], ["Zn", "8g", 0, 0.5, 0.1246]], "relaxed_in": "r²SCAN", "starting_structure": "a guess, made by putting other elements into another crystal's structure, and relaxing or resizing it with learned potentials"}, "ground_state": {"method": "r²SCAN", "program": "our DFT code", "energy_above_hull_meV_per_atom": 1, "magnetic_order": "none"}, "notes_on_the_results": {"notes": ["By Löwdin's projections in our DFT code, Pt1's d orbitals hold 9.36 electrons, and dxy + dx²−y² − (dxz + dyz)/2 − dz² is −0.01, with z along the axis of Vzz; Pt2's d orbitals hold 9.32 electrons, and dxy + dx²−y² − (dxz + dyz)/2 − dz² is −0.06, with z along the axis of Vzz. These counts move charge from anions to cations, so they compare only between sites with like neighbours, and to about 0.03 electron. A positive imbalance makes Vzz more positive, but uneven p orbitals, which aren't counted, often outweigh it.", "The gradient at Pd, Pt1 and Pt2 is what is left of large parts that cancel. In our repeats of gradients over 0.3 × 10²¹ V/m² that passed our other checks, our DFT code's and VASP's sizes differed by over a quarter at 3 of 36 sites of Pd.", "At Pd and Zn, a coarser mesh of k-points may change the gradient by up to a quarter, or by 0.04 × 10²¹ V/m² where it is small.", "We haven't compared a gradient at Pt1 and Pt2 with measurement, so the known error doesn't cover it."]}, "run_times": {"this_property": ["Our DFT code, r²SCAN single point with electric field gradients (8 atoms, 3,456 k-points): 40 s on 4 vCPUs (Intel Xeon).", "Our DFT code, r²SCAN single point with electric field gradients on a coarser k-mesh as a check (8 atoms, 1,728 k-points): 48 s on 4 vCPUs (Intel Xeon).", "Our DFT code, r²SCAN single point (8 atoms, 800 k-points): 24 s on 4 vCPUs (AMD EPYC).", "Together these used 7.5 vCPU-minutes."]}}